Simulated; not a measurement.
{"formula": "Bi2Se3", "space_group": "R-3m", "property": "barrier to an ion's migration", "of": {"ion": "Bi", "charge": 3, "mechanism": "vacancy", "path": "the easiest"}, "method": {"name": "HSE06 in a supercell, on paths from nudged elastic bands in the learned potential PET-MAD", "program": "The DFT code, with UPET 0.3.1 and ASE 3.30 for the paths", "known_error": "In our tests on 21 barriers of charged defects in insulators, nearly all of them vacancies, HSE06 missed the measured one by 0.16 eV on average and was too low in 17, where r²SCAN missed by 0.13 eV; none of those had a charge of over 2, for which supercells err more."}, "notes": ["The barrier is the least energy, above the lowest form of one isolated vacancy, at which the hops that were found join into an endless path. The energy to make the vacancy, its binding to other defects, and zero-point motion are left out.", "The potential's own values and the size corrections come from structures that the learned potential PET-MAD relaxed and DFT didn't. The potential was trained on r²SCAN, and has no notion of charge.", "Each energy has its own size correction, for the strain between the defect and its periodic copies, which the potential finds in a cell of 320 atoms. By a sum over point charges, the charge's interaction with its copies makes the barrier too high by about 0.7 eV divided by the static permittivity, which wasn't calculated.", "HSE06 samples the supercell's whole zone with a mesh of 4 k-points.", "The search follows a limited number of forms and hops, and can miss a lower path.", "Fixed settings of the search for hops, unless a run says otherwise: BFGS relaxes the defect's forms to 0.015 eV/Å or for 150 steps, whichever comes first. A band starts with 5 to 9 images between its ends, and has springs of 1 eV/Å² and the improved tangent. FIRE moves it to 0.3 eV/Å or for 25 steps, and then, with its top image climbing and looser limits for the others, to 0.04 eV/Å or for 80 steps. A band that passes a resting place is split there. A top image that hasn't settled is then moved on its own, by BFGS. A hop is given up if its ends relax to other places, if over 0.12 eV/Å is left on its top image, or if an atom jumps over 2.2 Å between images. In a larger cell BFGS relaxes each form and saddle to 0.01 eV/Å or for 110 steps, with a saddle kept from moving along its band. Any band still running 120 minutes into the search is stopped, and so is any relaxation at 180 minutes.", "Fixed settings of DFT's correction of a hop: it takes up to 10 quasi-Newton steps, which start from the potential's force constants and move no atom over 0.2 Å. They end once the next is predicted to change the energy by under 0.02 eV, or 0.06 after the last that is allowed, and that change is added. A saddle whose first forces reach 0.15 eV/Å (rms) is also tested by a step off it, if any step is left. HSE06 takes its own such steps after the semilocal functional's, from that one's geometry and force constants wherever it has settled the cell.", "The values leave out spin–orbit coupling.", "The remaining notes are on the crystal's structure and ground state.", "Without spin–orbit coupling, the gap in r²SCAN+rVV10 of a compound of Pb, Bi or Po can be far wider than the real one, as it is in PbTe and Bi₂Te₃.", "With spin–orbit coupling a gap in r²SCAN+rVV10 is usually too narrow, so it needn't be nearer the real one than the gap without."], "caution": "Some of these results are doubtful; see the notes after them.", "values": {"barrier_eV": 1.34, "path_crosses_the_crystal": "in the ab plane", "hops_calculated_in_DFT": [{"between": "two Bi sites", "length_Å": 4.14, "direction": "along a", "saddle_above_the_lowest_form_eV": 1.34}], "neighbours_of_the_moving_ion": {"at_the_limiting_saddle": "4 Se at 2.65 to 2.90 Å and 1 Bi at 3.44 Å", "nearest_other_atom_there": "Se at 3.92 Å", "nearest_Se_there_had_they_not_moved": "1.93 to 2.99 Å", "nearest_Se_when_it_is_on_its_lattice_site": "6 at 2.85 to 3.08 Å"}, "size_correction_in_the_barrier_eV": 0.03, "by_the_learned_potential_alone": {"barrier_eV": 1.32, "energies_along_the_limiting_hop_without_size_correction_eV": [0.0, 0.22, 1.0, 1.27, 1.28, 1.27, 0.97, 0.22, 0.0], "limiting_hop_bows_by_Å": 0.7}}, "structure": {"cell": {"a": 4.144, "c": 29.347}, "sites": [["Bi", "6c", 0, 0, 0.3992], ["Se", "3a", 0, 0, 0], ["Se", "6c", 0, 0, 0.2145]], "relaxed_in": "r²SCAN+rVV10", "starting_structure": "a measured one from the Crystallography Open Database"}, "ground_state": {"method": "r²SCAN+rVV10", "program": "dft", "energy_above_hull_meV_per_atom": 0, "magnetic_order": "none"}, "notes_on_the_results": {"notes": ["The supercell has 80 atoms and repeats every 13.7 Å, with the crystal's lattice held. The vacancy is made by removing Bi³⁺, against a uniform background charge, so no polaron goes with it. A real vacancy may take a lower charge than that. The lattice is r²SCAN+rVV10's, and HSE06's own could give another barrier. Nothing is added to HSE06 for the dispersion forces that the ground state's method has. The potential has no notion of charge, so its own energies may be those of another charge.", "For comparison, r²SCAN+rVV10 by the DFT code puts the limiting saddle 1.35 eV above the same form of the vacancy, with the same correction for the cell's size, where HSE06 has 1.34.", "On the vacancy as r²SCAN+rVV10 had relaxed it, HSE06 found forces of 0.10 eV/Å (rms), and took 1 step, which moved atoms by up to 0.05 Å. On the saddle as r²SCAN+rVV10 had relaxed it, HSE06 found forces of 0.10 eV/Å (rms), and took 1 step, which moved atoms by up to 0.06 Å.", "HSE06's barrier was sought only for the easiest path. In the semilocal functional, the easiest path takes 1.35 eV, and joining hops into one network in all three directions takes 1.88 eV, by a calculation that rests partly on structures which only the potential relaxed.", "To the potential this lattice is squeezed, with a mean pressure of 0.8 GPa, which can shift its own values.", "In the supercell the potential has 1.28 eV for the saddle that limits its own easiest path, and on the same structures, with no atom moved, a second potential, PET-OMat, has 1.26 eV."]}, "run_times": {"this_property": ["HSE06 single point (5 atoms, 64 k-points): 18 s on 16 vCPUs (AMD EPYC).", "HSE06 single point, 4 runs (79 atoms, 4 k-points, charged cell): 21 to 81 min each on 32 vCPUs (AMD EPYC), summing to 3.3 h.", "r²SCAN+rVV10 single point (5 atoms, 64 k-points): 6 s on 4 vCPUs (AMD EPYC).", "r²SCAN+rVV10 single point, 4 runs (79 atoms, 4 k-points, charged cell): 68 s to 2.8 min each on 16 vCPUs, summing to 7.0 min.", "The learned potential PET-MAD, relaxations and nudged elastic bands for a vacancy's hops (79 atoms, at least 4 paths, minima and saddles relaxed again with 319 atoms): 8.8 min on 16 vCPUs (AMD EPYC).", "The learned potential PET-MAD, finite-difference Hessian to precondition DFT's steps, 2 runs (79 atoms): 93 to 96 s each on 4 vCPUs (AMD EPYC).", "Together these used 110 vCPU-hours."]}}